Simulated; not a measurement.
{"formula": "Sr2FeN2", "space_group": "P-1", "property": "a calculation that gave no result", "of": {"calculation": "the dielectric response"}, "method": {"name": "the dielectric response, for the crystal as relaxed in r²SCAN", "program": "dft"}, "notes": ["Perturbation theory here doesn't take r²SCAN with spin. So this calculation moves atoms for the vibrations and the Born charges, and takes the electronic permittivity from HSE06, or failing that from PBEsol. It also repeats the whole in PBEsol, for comparison.", "The remaining notes are on the crystal's structure and ground state.", "r²SCAN can choose the wrong magnetic order, or give one to a crystal that really has none.", "r²SCAN puts the magnetic metals Cr, Fe and Co too low in energy beside many of their compounds, so this crystal's energy above the hull may be too high."], "caution": "The crystal's structure or ground state is in some doubt; see the notes after the results.", "structure": {"cell": {"a": 6.514, "b": 8.678, "c": 8.908, "alpha": 90.18, "beta": 109.41, "gamma": 102.32}, "sites": [["Sr", "2i", 0.114, 0.6941, 0.8312], ["Sr", "2i", 0.1356, 0.7006, 0.238], ["Sr", "2i", 0.2715, 0.4366, 0.5654], ["Sr", "2i", 0.3577, 0.1356, 0.8574], ["Sr", "2i", 0.3905, 0.1544, 0.3218], ["Fe", "1a", 0, 0, 0], ["Fe", "2i", 0.0882, 0.8939, 0.5233], ["Fe", "2i", 0.3916, 0.4679, 0.0897], ["N", "2i", 0.1851, 0.7156, 0.5485], ["N", "2i", 0.2107, 0.1085, 0.5446], ["N", "2i", 0.2599, 0.9293, 0.0681], ["N", "2i", 0.294, 0.4389, 0.865], ["N", "2i", 0.3011, 0.4445, 0.2692]], "relaxed_in": "r²SCAN", "starting_structure": "a calculated one from the Materials Project"}, "ground_state": {"method": "r²SCAN", "program": "dft", "energy_above_hull_meV_per_atom": 12, "magnetic_order": "ferrimagnetic", "kind_of_order_is_decided_in_this_method": false}, "notes_on_the_results": {"notes": ["It was stopped before it finished.", "The remaining notes are on the crystal's structure and ground state.", "The magnetic order is undecided, since most of the net moment is that of Fe spins, alone or in chains or layers, on which the other spins' couplings largely cancel, and no order was obtained that differs only in that these alternate.", "In its magnetic order, a distortion shifts atoms by up to 0.06 Å, which is averaged out in the structure that is given.", "Without a U, the gap in r²SCAN of a compound with moments on an open d shell can be several times too narrow."]}, "run_times": {"this_calculation": ["r²SCAN finite-difference Γ-point phonons with their ground state, unfinished (25 atoms, 96 k-points, spin-polarised): 8.3 h on 16 vCPUs (AMD EPYC)."]}}